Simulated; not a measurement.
{"material": "RuAl(110) on BaO(001) (rock salt structure)", "family": "metal films on oxides and halides", "design": {"metal": "RuAl(110)", "substrate": "BaO(001)"}, "interface": "RuAl(110) on BaO(001) (rock salt structure)", "metal_structure": "caesium chloride", "model": "A clean film on a clean face, at 0 K. It is strained to a common cell with at least six of its atoms to a layer, and never to a smaller one or a multiple of that, even where the two lattices match, so it usually meets the face at many different sites. The work of adhesion is the work to part them, or twice the metal's surface energy if that is less. The contact angle follows from it by the Young–Dupré equation.", "method": "r²SCAN+rVV10 with PAW at 450 eV, in the DFT code. The learned potential PET-MAD searched for the face's reconstruction and the film's placing, and DFT relaxed the lowest that it found, with the ceramic's lower half held and the film's outer layers rigid. There is no dipole correction. Each material's crystal and surface energy, and an insulator's band edges, were calculated once beforehand, and aren't among this design's timed runs.", "check_against_measurements": {"summary": "The work of adhesion was compared with published wetting, mostly read at second hand (Harding 1970, Ogino 1973, Li 1992, Gladkikh 2015, and others). Nearly all is of liquid drops, whose works were divided by 0.78, the median ratio of the liquids' measured tensions to the calculated surface energies. On 46 pairs, changes were 0.73 J/m² off, against 0.84 for predicting none, but changes of substrate alone were no better than predicting none, and Fe, Co and Ni on silica came out about 1 J/m² too low. So the least change is supported only for a change of metal. A single contact angle, fitted to all pairs, does better, at 0.60. Pairs that reacted in the laboratory were left out, though some are allowed here, such as Ti on MgO. The angle was not scored, and the height and the barrier are unchecked. Three pairs that were found later, on Y₂O₃ and BaTiO₃, were missed by 0.4 to 0.6 J/m², and leave those figures nearly as they are. Only 16 of the listed crystals were compared, so the rest are unchecked, as are films of Sb, Bi and compounds.", "properties": {"work of adhesion": {"bar": "missed, with an error in a change of 0.73 J/m² where at most 0.45 was allowed, and 73% of signs right where 80% were needed", "least_change_taken_as_resolved": "0.8 J/m²"}}, "failed": {"a work of adhesion's change between two substrates": "an error in a change of 0.68 J/m², against a bar of 0.45 and 0.60 for predicting no change"}}, "warnings": ["The film is perfectly ordered, and none of its elements is let gather at a face. Its contact angle is only formal."], "work_of_adhesion_J_per_m2": 0.97, "work_to_part_J_per_m2": 0.97, "work_to_part_before_sides_relax_J_per_m2": 1.75, "work_to_part_by_PET_MAD_J_per_m2": 0.66, "given_back_as_sides_relax_J_per_m2": {"film": 0.39, "ceramic": 0.4}, "contact_angle_degrees": 130, "metal_surface_energy_J_per_m2": 2.7, "ceramic_surface_energy_mean_of_both_faces_J_per_m2": 0.56, "first_layer_above_highest_ceramic_atom_angstrom": 2.43, "first_layer_to_nearest_ceramic_atom": {"Al–Ba": {"least_angstrom": 3.32, "mean_angstrom": 3.53, "film_atoms": 6, "film_atoms_near_the_least": 5, "near_means_within_angstrom": 0.35}, "Al–O": {"least_angstrom": 1.82, "mean_angstrom": 3.37, "film_atoms": 6, "film_atoms_near_the_least": 1, "near_means_within_angstrom": 0.35}, "Ru–Ba": {"least_angstrom": 3.17, "mean_angstrom": 3.51, "film_atoms": 6, "film_atoms_near_the_least": 3, "near_means_within_angstrom": 0.35}, "Ru–O": {"least_angstrom": 1.99, "mean_angstrom": 3.39, "film_atoms": 6, "film_atoms_near_the_least": 1, "near_means_within_angstrom": 0.35}}, "in_the_top_angstrom_of_a_cell_of_the_bare_face": "1 Ba and 1 O", "area_angstrom2": 76.1, "film_principal_strains": [0.0361, -0.0232], "angle_as_laid_between_film_shortest_in_plane_bond_and_face_shortest_repeat_degrees": 7.1, "k_mesh": [3, 3, 1], "electron_barrier_with_HSE06_edges_eV": 1.36, "ceramic_HSE06_gap_on_its_mesh_eV": 3.27, "barrier_range_over_the_middle_atoms_eV": 1.12, "barrier_definition": "The bulk's HSE06 conduction edge, lined up on the electrostatic potential at the slab's middle atoms, less the slab's r²SCAN+rVV10 Fermi level. The range is the span of those atoms' line-ups. That span is between single sites of a thin, relaxed slab, and isn't the mean's error. In 173 test designs the innermost atoms alone moved the mean by at most about 0.25 eV.", "bulk_HSE06_and_r2SCAN_edges_seconds_on_16_CPUs": 16, "crystals": ["RuAl is indexed in Pm-3m, with a = 2.977 Å, as DFT relaxed it. It started from the Crystallography Open Database's entry 1527371, which PET-MAD relaxed first."], "structure_relaxed_by_PET_MAD": {"cell_angstrom": [[3.902, 7.803, 0.0], [-7.803, 3.902, 0.0], [0.0, 0.0, 26.04]], "elements": ["Ba", "Ba", "Ba", "Ba", "Ba", "O", "O", "O", "O", "O", "Ba", "Ba", "Ba", "Ba", "Ba", "O", "O", "O", "O", "O", "Ba", "Ba", "Ba", "Ba", "Ba", "O", "O", "O", "O", "O", "Al", "Al", "Al", "Al", "Al", "Al", "Ru", "Ru", "Ru", "Ru", "Ru", "Ru", "Al", "Al", "Al", "Al", "Al", "Al", "Ru", "Ru", "Ru", "Ru", "Ru", "Ru", "Al", "Al", "Al", "Al", "Al", "Al", "Ru", "Ru", "Ru", "Ru", "Ru", "Ru", "Al", "Al", "Al", "Al", "Al", "Al", "Ru", "Ru", "Ru", "Ru", "Ru", "Ru"], "positions_angstrom": [[-1.952, 5.848, 5.5], [-1.952, 9.75, 5.5], [-5.854, 5.848, 5.5], [1.949, 5.848, 5.5], [-1.952, 1.947, 5.5], [-3.928, 7.787, 5.596], [3.875, 7.787, 5.596], [-0.027, 3.886, 5.596], [-0.027, 7.787, 5.596], [-3.928, 3.886, 5.596], [-3.902, 3.902, 8.231], [-3.902, 7.803, 8.231], [0.0, 0.0, 8.231], [0.0, 3.902, 8.231], [0.0, 7.803, 8.231], [-1.951, 5.852, 8.231], [-1.951, 9.754, 8.231], [-5.852, 5.852, 8.231], [1.951, 5.852, 8.231], [-1.951, 1.951, 8.231], [-1.938, 5.875, 11.108], [-1.87, 9.782, 11.072], [-5.888, 5.614, 11.198], [1.987, 6.009, 11.263], [-2.065, 1.912, 11.143], [-3.653, 7.798, 11.785], [-7.813, 3.893, 10.855], [-0.201, 3.888, 11.84], [0.053, 7.694, 10.835], [-3.981, 3.949, 10.803], [-3.707, 10.405, 14.283], [-1.784, 14.265, 14.37], [-6.346, 11.723, 14.32], [-4.329, 15.558, 13.641], [-8.978, 12.905, 14.313], [-6.979, 16.95, 14.294], [-1.39, 11.636, 14.285], [-3.518, 7.795, 13.763], [-4.053, 12.971, 14.247], [-5.988, 9.126, 14.3], [-6.75, 14.319, 14.272], [-8.603, 10.364, 14.253], [-2.764, 12.344, 16.334], [-4.702, 8.419, 16.316], [-5.367, 13.631, 16.316], [-7.32, 9.749, 16.349], [-7.953, 14.943, 16.383], [-9.933, 11.034, 16.287], [-2.453, 9.708, 16.345], [-0.47, 13.659, 16.363], [-5.037, 11.025, 16.362], [-3.127, 14.962, 16.304], [-7.648, 12.336, 16.371], [-5.65, 16.231, 16.29], [-3.738, 10.385, 18.435], [-1.787, 14.287, 18.435], [-6.339, 11.686, 18.435], [-4.388, 15.587, 18.435], [-8.94, 12.986, 18.435], [-6.989, 16.888, 18.435], [-1.462, 11.686, 18.435], [-3.412, 7.784, 18.435], [-4.063, 12.986, 18.435], [-6.014, 9.085, 18.435], [-6.664, 14.287, 18.435], [-8.615, 10.385, 18.435], [-2.762, 12.336, 20.54], [-4.713, 8.434, 20.54], [-5.363, 13.637, 20.54], [-7.314, 9.735, 20.54], [-7.964, 14.937, 20.54], [-9.915, 11.036, 20.54], [-2.437, 9.735, 20.54], [-0.486, 13.637, 20.54], [-5.038, 11.036, 20.54], [-3.087, 14.937, 20.54], [-7.639, 12.336, 20.54], [-5.688, 16.238, 20.54]]}, "structure_relaxed_by_DFT": {"cell_angstrom": [[3.902, 7.803, 0.0], [-7.803, 3.902, 0.0], [0.0, 0.0, 26.04]], "elements": ["Ba", "Ba", "Ba", "Ba", "Ba", "O", "O", "O", "O", "O", "Ba", "Ba", "Ba", "Ba", "Ba", "O", "O", "O", "O", "O", "Ba", "Ba", "Ba", "Ba", "Ba", "O", "O", "O", "O", "O", "Al", "Al", "Al", "Al", "Al", "Al", "Ru", "Ru", "Ru", "Ru", "Ru", "Ru", "Al", "Al", "Al", "Al", "Al", "Al", "Ru", "Ru", "Ru", "Ru", "Ru", "Ru", "Al", "Al", "Al", "Al", "Al", "Al", "Ru", "Ru", "Ru", "Ru", "Ru", "Ru", "Al", "Al", "Al", "Al", "Al", "Al", "Ru", "Ru", "Ru", "Ru", "Ru", "Ru"], "positions_angstrom": [[-1.952, 5.848, 5.5], [-1.952, 9.75, 5.5], [-5.854, 5.848, 5.5], [1.949, 5.848, 5.5], [-1.952, 1.947, 5.5], [-3.928, 7.787, 5.596], [3.875, 7.787, 5.596], [-0.027, 3.886, 5.596], [-0.027, 7.787, 5.596], [-3.928, 3.886, 5.596], [-3.902, 3.902, 8.231], [-3.902, 7.803, 8.231], [0.0, 0.0, 8.231], [0.0, 3.902, 8.231], [0.0, 7.803, 8.231], [-1.951, 5.852, 8.231], [-1.951, 9.754, 8.231], [-5.852, 5.852, 8.231], [1.951, 5.852, 8.231], [-1.951, 1.951, 8.231], [-1.947, 5.887, 11.07], [-1.888, 9.812, 11.051], [-5.915, 5.672, 11.134], [1.979, 5.984, 11.205], [-2.094, 1.901, 11.08], [-3.706, 7.837, 11.744], [-7.844, 3.903, 10.825], [-0.224, 3.871, 11.711], [0.032, 7.703, 10.796], [-4.004, 3.973, 10.778], [-3.693, 10.42, 14.27], [-1.788, 14.267, 14.351], [-6.329, 11.743, 14.32], [-4.285, 15.538, 13.519], [-8.983, 12.872, 14.307], [-6.958, 16.978, 14.283], [-1.364, 11.629, 14.269], [-3.544, 7.825, 13.725], [-4.042, 12.989, 14.233], [-6.001, 9.134, 14.282], [-6.721, 14.337, 14.272], [-8.57, 10.33, 14.25], [-2.755, 12.346, 16.333], [-4.696, 8.416, 16.318], [-5.361, 13.619, 16.331], [-7.303, 9.757, 16.36], [-7.945, 14.945, 16.385], [-9.925, 11.038, 16.298], [-2.442, 9.724, 16.338], [-0.466, 13.651, 16.344], [-5.024, 11.022, 16.348], [-3.132, 14.963, 16.294], [-7.643, 12.339, 16.358], [-5.633, 16.231, 16.272], [-3.732, 10.386, 18.418], [-1.781, 14.287, 18.418], [-6.333, 11.686, 18.418], [-4.382, 15.588, 18.418], [-8.934, 12.987, 18.418], [-6.984, 16.888, 18.418], [-1.456, 11.686, 18.418], [-3.407, 7.784, 18.418], [-4.057, 12.987, 18.418], [-6.008, 9.085, 18.418], [-6.658, 14.287, 18.418], [-8.609, 10.386, 18.418], [-2.757, 12.336, 20.523], [-4.708, 8.435, 20.523], [-5.358, 13.637, 20.523], [-7.309, 9.735, 20.523], [-7.959, 14.937, 20.523], [-9.91, 11.036, 20.523], [-2.432, 9.735, 20.523], [-0.481, 13.637, 20.523], [-5.033, 11.036, 20.523], [-3.082, 14.937, 20.523], [-7.634, 12.336, 20.523], [-5.683, 16.238, 20.523]]}, "notes_on_the_results": {"warnings": ["The ceramic's top, from which the height is taken, is at its highest O, and 0.79 Å above the bare face's. Of the atoms in its outer 1 Å, 2 of 5 O have risen by 0.85 to 0.88 Å and 4 of 5 Ba have risen by 0.12 to 0.25 Å. The rest have kept their heights within 0.1 Å."]}, "run_times": ["search of a film's placings with PET-MAD (78 atoms): 47 s on 16 vCPUs (AMD EPYC).", "r²SCAN+rVV10 relaxation of a slab, 5 runs (30 to 78 atoms): 18 to 230 s each on 16 vCPUs (AMD EPYC).", "r²SCAN+rVV10 levels of a slab (78 atoms): 36 s on 16 vCPUs (AMD EPYC)."]}